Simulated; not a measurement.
{"formula": "La2CoPdO6", "space_group": "P2_1/c", "property": "magnetic ordering temperature, exchange couplings and magnons", "method": {"name": "r²SCAN+U (U = 2.3 eV on Co) fit to collinear orders' energies, with a classical Monte Carlo", "program": "The DFT code and UppASD 6.0.2", "known_error": "On oxides and fluorides with a U it was mostly too low, and came within a quarter of the measured ordering temperature for 7 of 9 in our first test but only 1 of 11 in a second, where it gave 0.1 to 2 times the measured one, and it was far too high for a ferromagnetic iodide."}, "notes": ["The couplings are from the energies of collinear orders, with the relaxed crystal held. 17 runs were made, in cells of up to 40 atoms. The k-meshes have 16 to 36 points.", "The magnons are from linear spin-wave theory without anisotropy.", "The Curie–Weiss temperature is much rougher than an ordering temperature, and can have the wrong sign where couplings compete.", "A coupling's neighbours are the number of such pairs that an atom of its first site has, on average.", "With the same couplings, quantum spins S would have mean-field and Curie–Weiss temperatures (S + 1)/S times as large as these classical ones.", "With a U the couplings and magnons may still be too strong. Classical spins order too low, which can hide that in the temperature.", "The remaining notes are on the crystal's structure and ground state.", "In our tests on oxides, the gap in r²SCAN with a U missed measured ones by 0.5 eV on average, and was about as often too wide as too narrow.", "r²SCAN+U can choose the wrong magnetic order, or give one to a crystal that really has none."], "caution": "Some of these results are doubtful; see the notes after them.", "structure": {"cell": {"a": 5.567, "b": 5.666, "c": 9.663, "beta": 125.21}, "sites": [["La", "4e", 0.24, 0.0439, 0.7501], ["Co", "2a", 0, 0, 0], ["Pd", "2d", 0.5, 0, 0.5], ["O", "4e", 0.1654, 0.2054, 0.4561], ["O", "4e", 0.2484, 0.7121, 0.4537], ["O", "4e", 0.336, 0.0214, 0.2518]], "relaxed_in": "r²SCAN+U (U = 2.3 eV on Co)", "starting_structure": "a calculated one from the Alexandria database"}, "values": {"neel_temperature_K": 32, "mean_field_temperature_K": 46, "curie_weiss_temperature_K": -46, "model_keeps_the_order": true, "magnon_bandwidth_meV": 8.6, "fastest_magnon_speed_km_per_s": 5.9, "slowest_magnon_speed_km_per_s": 4.3, "mean_spins_with_what_they_induce_μB": {"Co": 3.0}, "chief_couplings": [{"pair": "Co–Co", "distance_Å": 5.57, "neighbours": 2, "spins": "opposed", "J_meV": -0.71}, {"pair": "Co–Co", "distance_Å": 5.6, "neighbours": 4, "spins": "parallel", "J_meV": 0.13}, {"pair": "Co–Co", "distance_Å": 5.6, "neighbours": 4, "spins": "opposed", "J_meV": -0.12}, {"pair": "Co–Co", "distance_Å": 5.67, "neighbours": 2, "spins": "parallel", "J_meV": -0.22}, {"pair": "Co–Co", "distance_Å": 7.9, "neighbours": 2, "spins": "opposed", "J_meV": -1.11}, {"pair": "Co–Co", "distance_Å": 7.94, "neighbours": 2, "spins": "opposed", "J_meV": -3.87}]}, "ground_state": {"method": "r²SCAN+U", "program": "dft", "energy_above_hull_meV_per_atom": 0, "magnetic_order": "antiferromagnetic"}, "notes_on_the_results": {"notes": ["They are fitted to E = −Σ J e·e over pairs of unit vectors, so a positive J favours parallel spins. There are 6 couplings, out to 7.9 Å, which take in those of longer bonds. The fit misses the energies by 0.14 meV per spin, where those energies span 12 meV per spin. So large a misfit could hide weak couplings that matter, so the results are rough.", "All of one atom's couplings add up to: Co +11.9 meV. In such a sum each counts as positive where it favours this order. In the model, parallel spins lie 12 meV per spin above this order, with the structure held.", "In the model this order is stable against every small turn, so no spiral, canting or other order lies lower."]}, "run_times": {"this_property": ["r²SCAN+U single point, 16 runs (spin-polarised): from 12 s (20 atoms, 36 k-points) to 47 s (40 atoms, 16 k-points) on 16 vCPUs (AMD EPYC), summing to 8.2 min.", "r²SCAN+U single point (20 atoms, 36 k-points, spin-polarised): 35 s on 4 vCPUs (AMD EPYC).", "UppASD, classical Heisenberg Monte Carlo temperature scan with the model's ground state and spin waves (4 spins and 32 couplings per cell, supercells of some thousands of spins): 14 s on 16 vCPUs (Intel Xeon).", "Together these used 2.3 vCPU-hours."]}}